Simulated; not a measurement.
{"material": "amorphous SiO₂/largely crystalline HfO₂ with an oxide layer of 50% La and 50% Nb", "family": "dipole layers between amorphous silica and largely crystalline hafnia", "design": {"dopant": "La", "codopant": "Nb", "share": 50}, "added_cations_1e14_per_cm2": {"La": 3.63, "Nb": 3.63}, "method": "Learned potentials made this structure. NEP89 quenched the two films, and PET-MAD relaxed them, and then, with every mass set to 25 u, melted the middle of the stack at 5000 K, held it at 3200 K for 4.5 ps, cooled it to 1400 K in 9 ps and then to 100 K, and relaxed it. r²SCAN at 500 eV (PAW, Γ point, dipole correction) then relaxed it for up to 12 steps, towards 0.12 eV/Å. Atoms tagged 0 stayed where the potentials put them, and those tagged 2 moved as one body. The undoped stacks' and crystalline oxides' values were calculated beforehand in the DFT code, with the same PAW files. A threshold shift is the vacuum step of a blank, which is the same stack with a layer of HfO₂, less this stack's.", "check_against_measurements": "This method missed its check: for six elements, differences between mean shifts were 0.32 V off, where 0.25 was allowed and predicting no change gives 0.44. That supports a large change's direction, and not its size. The other quantities are unchecked. No measured shift was compared for Nb.", "limits": "There is no silicon channel, gate metal or fixed charge, and the layer was put at the interface by hand. The potentials have no explicit long-range electrostatics. PET-MAD's energies favour large dipoles more than r²SCAN's do, so it probably exaggerates differences between layers. The slab's free faces can set its gap. The melt's height is fixed by an assumed volume for each oxide, which the added thickness mostly repeats.", "note": "This is one small glass. Its step scatters from glass to glass by 0.6 to 1.2 V, depending on the layer, so only the mean of many is a prediction. A state's shares are as the DFT code divides it among the atoms, and another division would give other shares.", "zero_of_the_shifts": "The blank only adds HfO₂ to HfO₂, which should shift nothing, yet its vacuum step lies 0.26 ± 0.05 V from that of the stack with no layer, for an unknown cause. So the zero of these shifts is unsure by about that much, and those from the blank were mostly more negative than the measured ones.", "threshold_shift_of_all_cells_V": {"mean": -0.347, "standard_error": 0.067, "cells": 127, "mean_from_the_stack_with_no_layer": -0.077}, "r2SCAN": {"vacuum_step_hafnia_less_silica_eV": -0.818, "slab_gap_eV": 3.351, "highest_filled_state_shares": {"O": 0.95, "Si": 0.0, "Hf": 0.05, "La": 0.0, "Nb": 0.0}, "lowest_empty_state_shares": {"O": 0.32, "Si": 0.01, "Hf": 0.06, "La": 0.02, "Nb": 0.6}, "threshold_shift_V": -0.804, "largest_force_left_eV_per_angstrom": 0.243, "dopants": {"La": {"effective_coordination_number": 5.37, "oxygen_bond_angstrom": 2.43, "share_of_its_oxygens_on_Si": 0.57, "share_of_its_oxygens_on_Hf": 0.7}, "Nb": {"effective_coordination_number": 4.92, "oxygen_bond_angstrom": 1.946, "share_of_its_oxygens_on_Si": 0.24, "share_of_its_oxygens_on_Hf": 0.76}}, "Si_O_Si_bridges": 39, "oxygens_on_one_Si": 18, "O_O_bonds": 0}, "structure_from_the_learned_potentials": {"cell_angstrom": [10.5, 10.5, 29.0], "elements": "O Si O Si O O O Si Si Si Si O O O O O O O Si O O O O O O O O Si Si O O O Si Si Si Si O O O O O Si O Si Si O O Si O O O Si Si Si O O Si O O O O O O O O O O Si Si O O Si O O O O Hf O Hf O Hf O O O O O O O Hf O O O O Hf O Hf Hf Hf Hf Hf O O O O O O O O Hf Hf O O O O O O O O Hf Hf O O Hf O Hf O O Hf O Hf O Hf O O Hf O Hf O Hf Hf O Hf O O La Nb O O O Nb Nb O La O O O O O O Nb La O O O O O La O", "tags": "111000110111011110001100110111010010110011110001111000000001000001000001122112111111121221121221221122221211112111222112122222222112112122121122111111111111111111111111", "positions_angstrom": [[8.653, 2.791, 14.028], [3.652, 8.617, 14.527], [6.469, 2.672, 9.413], [8.991, 2.382, 6.12], [5.299, 9.043, 7.019], [9.316, 6.219, 5.034], [1.496, 0.212, 14.358], [5.96, 2.682, 10.923], [4.609, 7.704, 7.602], [3.809, 2.068, 11.638], [7.109, 2.619, 13.514], [1.682, 10.11, 9.782], [9.418, 9.768, 7.381], [0.45, 9.528, 12.081], [6.941, 5.647, 9.497], [3.214, 2.054, 13.114], [4.199, 5.253, 9.396], [3.86, 3.095, 7.907], [1.38, 1.75, 6.478], [6.755, 5.609, 5.026], [3.138, 8.405, 16.023], [4.953, 7.628, 9.19], [10.026, 8.776, 5.032], [5.055, 3.831, 5.767], [6.594, 1.884, 15.848], [8.54, 1.032, 9.814], [8.08, 2.36, 7.473], [5.458, 6.224, 9.902], [0.363, 4.575, 10.195], [2.065, 7.713, 10.846], [10.437, 7.407, 7.231], [7.018, 0.995, 13.298], [5.292, 5.45, 5.7], [2.692, 6.386, 6.05], [2.572, 0.78, 9.161], [8.342, 5.941, 8.659], [5.32, 6.363, 11.505], [9.714, 5.434, 9.394], [0.071, 2.704, 6.392], [8.96, 0.892, 5.415], [1.754, 4.276, 9.366], [1.004, 9.352, 13.672], [10.08, 3.346, 10.959], [1.045, 8.894, 10.606], [9.948, 10.167, 5.883], [8.339, 5.241, 7.218], [8.464, 3.611, 5.2], [7.491, 1.566, 8.737], [0.853, 5.334, 11.586], [2.376, 8.453, 13.474], [4.61, 9.884, 14.318], [4.161, 2.634, 6.385], [5.199, 0.071, 7.534], [8.218, 5.172, 5.6], [0.951, 0.298, 5.88], [2.693, 2.35, 5.713], [10.4, 7.28, 5.6], [2.547, 5.174, 7.144], [3.906, 0.121, 8.512], [10.226, 8.561, 9.713], [8.208, 7.57, 8.5], [5.4, 6.366, 7.066], [3.919, 6.022, 5.016], [6.625, 0.3, 8.241], [1.715, 1.569, 8.042], [2.774, 1.757, 10.448], [4.995, 1.237, 6.408], [9.597, 8.398, 8.231], [3.162, 4.442, 8.471], [3.12, 7.67, 6.944], [1.366, 6.71, 5.199], [8.89, 5.585, 16.998], [2.754, 5.52, 17.005], [1.907, 9.67, 23.979], [1.908, 6.172, 23.984], [3.357, 2.697, 16.086], [1.754, 2.414, 17.784], [1.905, 2.67, 23.98], [8.825, 2.054, 16.158], [1.368, 8.068, 18.318], [4.177, 1.025, 19.758], [0.224, 9.743, 20.286], [8.296, 2.792, 19.903], [0.194, 6.088, 20.209], [10.382, 8.559, 14.544], [4.312, 4.423, 21.97], [7.351, 8.574, 14.25], [9.562, 4.428, 21.969], [3.058, 7.921, 23.555], [3.071, 6.063, 19.647], [2.79, 0.636, 18.155], [9.565, 7.92, 21.97], [3.064, 2.934, 19.276], [3.054, 0.921, 23.552], [6.833, 0.923, 22.167], [9.364, 1.121, 19.808], [0.472, 9.67, 22.45], [5.723, 6.172, 22.454], [1.368, 5.971, 18.341], [4.286, 7.736, 19.854], [9.558, 0.927, 21.967], [1.587, 4.423, 22.165], [9.598, 9.674, 23.918], [9.596, 2.675, 23.92], [5.346, 2.656, 20.409], [9.6, 6.172, 23.926], [5.337, 5.191, 15.729], [6.813, 9.397, 16.655], [6.487, 10.298, 14.845], [4.473, 4.381, 19.796], [6.837, 4.424, 22.164], [5.285, 3.932, 17.917], [0.375, 2.095, 13.07], [0.619, 4.031, 18.375], [4.308, 0.922, 21.97], [7.159, 6.172, 23.983], [4.349, 9.673, 23.928], [5.546, 6.169, 20.348], [10.221, 4.178, 12.916], [8.304, 0.923, 23.552], [8.125, 9.966, 19.845], [4.349, 6.17, 23.923], [8.308, 7.921, 23.554], [1.592, 7.922, 22.164], [3.054, 4.42, 23.554], [7.156, 2.674, 23.981], [6.839, 7.921, 22.166], [5.719, 2.673, 22.454], [7.158, 9.671, 23.98], [6.786, 10.36, 18.38], [7.225, 3.024, 11.884], [5.72, 9.671, 22.455], [5.351, 1.137, 18.208], [0.396, 0.952, 18.371], [0.469, 2.673, 22.451], [4.585, 3.525, 11.331], [8.306, 4.423, 23.553], [1.583, 0.922, 22.163], [9.622, 4.209, 19.871], [0.471, 6.173, 22.454], [0.528, 2.258, 15.997], [4.16, 6.701, 16.463], [4.314, 7.928, 21.973], [4.346, 2.672, 23.922], [9.078, 7.834, 19.635], [5.193, 3.316, 16.191], [8.803, 5.451, 13.224], [5.47, 9.689, 20.067], [8.3, 1.183, 17.876], [1.529, 9.8, 18.894], [8.834, 8.659, 15.724], [8.642, 4.048, 16.501], [3.036, 6.241, 12.169], [9.342, 8.839, 17.441], [5.209, 1.253, 11.327], [8.504, 5.6, 18.614], [8.093, 6.709, 16.037], [8.712, 0.12, 15.302], [4.933, 7.586, 18.018], [1.693, 2.235, 14.36], [6.794, 6.136, 13.868], [5.966, 3.571, 14.096], [2.956, 9.54, 20.07], [10.393, 6.183, 16.973], [4.419, 7.171, 14.258], [1.425, 4.124, 14.061], [9.184, 1.021, 11.856], [0.287, 2.595, 20.42]]}, "structure_after_r2SCAN": {"cell_angstrom": [10.5, 10.5, 29.0], "elements": "O Si O Si O O O Si Si Si Si O O O O O O O Si O O O O O O O O Si Si O O O Si Si Si Si O O O O O Si O Si Si O O Si O O O Si Si Si O O Si O O O O O O O O O O Si Si O O Si O O O O Hf O Hf O Hf O O O O O O O Hf O O O O Hf O Hf Hf Hf Hf Hf O O O O O O O O Hf Hf O O O O O O O O Hf Hf O O Hf O Hf O O Hf O Hf O Hf O O Hf O Hf O Hf Hf O Hf O O La Nb O O O Nb Nb O La O O O O O O Nb La O O O O O La O", "tags": "111000110111011110001100110111010010110011110001111000000001000001000001122112111111121221121221221122221211112111222112122222222112112122121122111111111111111111111111", "positions_angstrom": [[8.845, 2.675, 13.677], [3.96, 8.563, 14.437], [6.429, 2.721, 9.268], [8.991, 2.382, 6.12], [5.299, 9.043, 7.019], [9.316, 6.219, 5.034], [1.748, 0.059, 14.3], [5.967, 2.751, 10.787], [4.609, 7.704, 7.602], [3.887, 2.019, 11.577], [7.303, 2.509, 13.191], [1.682, 10.065, 9.739], [9.418, 9.768, 7.381], [0.65, 9.384, 12.071], [6.939, 5.641, 9.478], [3.444, 1.921, 13.091], [4.196, 5.27, 9.369], [3.86, 3.095, 7.907], [1.38, 1.75, 6.478], [6.755, 5.609, 5.026], [3.686, 8.434, 16.012], [4.973, 7.637, 9.183], [10.026, 8.776, 5.032], [5.055, 3.831, 5.767], [6.829, 1.626, 15.508], [8.532, 1.061, 9.791], [8.08, 2.36, 7.473], [5.458, 6.222, 9.862], [0.386, 4.542, 10.162], [2.167, 7.614, 10.745], [10.437, 7.407, 7.231], [7.266, 0.911, 12.846], [5.292, 5.45, 5.7], [2.692, 6.386, 6.05], [2.568, 0.76, 9.152], [8.342, 5.941, 8.659], [5.349, 6.308, 11.466], [9.705, 5.414, 9.406], [0.071, 2.704, 6.392], [8.96, 0.892, 5.415], [1.758, 4.234, 9.318], [1.221, 9.205, 13.652], [10.184, 3.275, 10.917], [1.139, 8.794, 10.559], [9.948, 10.167, 5.883], [8.339, 5.241, 7.218], [8.464, 3.611, 5.2], [7.478, 1.575, 8.723], [0.946, 5.276, 11.532], [2.594, 8.279, 13.507], [4.876, 9.794, 13.982], [4.161, 2.634, 6.385], [5.199, 0.071, 7.534], [8.218, 5.172, 5.6], [0.951, 0.298, 5.88], [2.693, 2.35, 5.713], [10.4, 7.28, 5.6], [2.547, 5.174, 7.144], [3.906, 0.121, 8.512], [10.26, 8.523, 9.71], [8.208, 7.57, 8.5], [5.4, 6.366, 7.066], [3.919, 6.022, 5.016], [6.625, 0.3, 8.241], [1.715, 1.569, 8.042], [2.773, 1.703, 10.459], [4.995, 1.237, 6.408], [9.597, 8.398, 8.231], [3.162, 4.442, 8.471], [3.12, 7.67, 6.944], [1.366, 6.71, 5.199], [9.23, 5.241, 16.701], [3.154, 5.562, 16.417], [2.528, 9.245, 23.625], [2.529, 5.748, 23.629], [3.606, 2.507, 15.938], [2.133, 2.037, 17.712], [2.526, 2.245, 23.625], [9.073, 1.691, 15.906], [1.511, 7.754, 17.876], [4.807, 0.628, 19.42], [0.853, 9.36, 19.972], [8.892, 2.412, 19.569], [0.815, 5.688, 19.868], [10.616, 8.371, 14.498], [4.933, 3.998, 21.616], [7.656, 8.324, 13.826], [10.182, 4.003, 21.614], [3.678, 7.496, 23.201], [3.703, 5.773, 19.014], [3.299, 0.34, 17.982], [10.186, 7.495, 21.616], [3.599, 2.606, 19.027], [3.675, 0.496, 23.198], [7.454, 0.498, 21.812], [9.846, 0.693, 19.464], [1.092, 9.246, 22.096], [6.343, 5.747, 22.1], [1.845, 5.699, 17.847], [4.943, 7.351, 19.538], [10.179, 0.502, 21.613], [2.208, 3.998, 21.811], [10.219, 9.25, 23.564], [10.217, 2.25, 23.565], [5.951, 2.252, 20.035], [10.221, 5.747, 23.571], [5.71, 5.022, 15.502], [7.067, 9.118, 16.077], [6.8, 10.168, 14.402], [5.038, 3.973, 19.464], [7.458, 3.999, 21.81], [5.78, 3.55, 17.58], [0.635, 1.969, 12.98], [1.15, 3.794, 18.002], [4.929, 0.497, 21.615], [7.78, 5.747, 23.628], [4.97, 9.248, 23.573], [6.118, 5.724, 20.008], [10.395, 4.047, 12.89], [8.924, 0.498, 23.197], [8.678, 9.545, 19.597], [4.97, 5.745, 23.569], [8.929, 7.496, 23.2], [2.213, 7.497, 21.809], [3.675, 3.995, 23.199], [7.776, 2.249, 23.626], [7.46, 7.496, 21.811], [6.339, 2.248, 22.099], [7.779, 9.246, 23.626], [7.315, 9.635, 18.06], [7.249, 3.19, 11.672], [6.341, 9.246, 22.1], [5.973, 0.526, 17.917], [0.85, 0.42, 17.996], [1.09, 2.248, 22.096], [4.559, 3.527, 11.25], [8.927, 3.998, 23.199], [2.204, 0.497, 21.809], [10.2, 3.851, 19.515], [1.092, 5.748, 22.1], [0.775, 2.006, 15.897], [4.734, 6.639, 16.259], [4.935, 7.503, 21.618], [4.966, 2.247, 23.568], [9.73, 7.436, 19.285], [5.472, 3.099, 15.844], [9.036, 5.382, 13.117], [6.064, 9.249, 19.85], [8.702, 0.714, 17.564], [2.061, 9.391, 18.523], [8.894, 8.263, 15.401], [8.954, 3.729, 16.191], [3.072, 6.15, 12.186], [9.128, 8.511, 17.226], [5.294, 1.284, 11.172], [8.974, 5.222, 18.35], [8.366, 6.364, 15.752], [8.939, -0.037, 14.829], [5.79, 7.488, 17.752], [1.911, 2.115, 14.312], [6.949, 5.92, 13.475], [6.116, 3.35, 13.865], [3.524, 8.95, 19.594], [10.72, 5.869, 16.621], [4.736, 7.112, 14.175], [1.636, 4.011, 13.98], [9.485, 0.891, 11.724], [0.922, 2.171, 19.942]]}, "run_times": ["melt and quench of 2 cells with the learned potential PET-MAD, 64 runs (168 atoms): 2,417 to 5,120 s each on 4 vCPUs (AMD EPYC, Intel Xeon).", "r²SCAN relaxation, 127 runs (168 atoms): 125 to 1,059 s each on 16 vCPUs (AMD EPYC, Intel Xeon).", "HSE06 single point, 4 runs (168 atoms): 414 to 1,059 s each on 16 vCPUs (AMD EPYC, Intel Xeon)."]}